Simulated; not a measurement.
{"conductor": "Ru (hcp)", "grain_boundary": "asymmetric 70° boundary (10 -6 -4 1)/(8 -6 -2 -9)", "guest": "O", "series": ["One O atom in each repeat of the asymmetric 70° boundary (10 -6 -4 1)/(8 -6 -2 -9) of Ru (hcp)"], "method_of_the_energies": "Plane-wave PAW DFT in our DFT code, at 0 K, without vibrations or spin–orbit coupling. The periodic cell has 238 atoms, and two boundaries about 16 Å apart, which an inversion makes alike. r²SCAN relaxed its atoms (to 0.015 eV/Å, on a coarser mesh, and without the program's test for saddles) and its third vector. The energies are single points on a mesh of 20 k-points in the whole zone, in a single layer along the normal, with a Gaussian smearing of 0.15 eV extrapolated to none, and with the search for lower electronic states on. Those in PBEsol and RPBE are on r²SCAN's structures, scaled evenly to each method's own bulk volume. The plane waves fade out smoothly around 540 eV in r²SCAN, 510 eV in PBEsol and 510 eV in RPBE. The segregation energy is the cost of moving the guest to the boundary from the perfect crystal, so a negative one favours the boundary. In the perfect crystal the guest has the lowest of 3 forms that r²SCAN relaxed, in holes that a learned potential proposed or in an atom's place. That cell is fixed, and has 144 sites and 66 k-points. Any of the host's atoms that are gained or lost count at the bulk's energy. The clean boundary has the same cutoffs and k-points.", "method_of_the_resistance": "Landauer transmission at zero bias between two semi-infinite perfect crystals, from plane-wave PAW DFT in our DFT code, in r²SCAN, PBEsol and LAK (the meta-GGA of Lebeda, Aschebrock and Kümmel), all on one structure. The junction's potential comes from a slab of 344 atoms, with about 15 Å or more of each crystal, k-points that span 38 Å or more, a Gaussian smearing of 0.1 eV and no search for lower electronic states. Each crystal's potential comes from a bulk run of its own. The plane waves fade out smoothly around 540 eV in r²SCAN, 510 eV in PBEsol and 570 eV in LAK. The conductance per area, G, is averaged over the electrons' energies at 300 K, with the atoms at rest, and is summed over 52 inequivalent k-points in r²SCAN, on a fixed mesh of 10×10. With G₁ and G₂ the perfect crystals' ballistic conductances, the specific resistance is 1/G − (1/G₁ + 1/G₂)/2, a formula that takes the arriving electrons' directions to be randomised. 1 fΩ m² is 10⁻¹⁵ Ω m². The junction is one boundary of the periodic cell, cut midway to the next on each side, and not relaxed again. The program's second, refined self-consistent run was left out.", "structure_found_by": "The clean boundary is the lowest that r²SCAN relaxed after a search on learned potentials. The learned potential PET-MAD relaxed one O atom in each of 152 of the boundary's holes, which gave 137 unlike sites that lie within 4 Å of its plane and beside a disturbed atom. This series takes that potential's three lowest, and others spread evenly over its ranks. This one was number 1 from the lowest, and r²SCAN relaxed it, with no annealing. The guests repeat with the cell.", "tests": "For three lone O and C atoms at such boundaries in Ru and Cu, finer meshes at the boundary changed the segregation energy by at most 0.025 eV (2.5%). A finer sum over k-points, with 15 Å of each crystal in place of 11, changed the added resistance by at most 3% of itself. Thicker grains weren't tested with a guest. Without one, grains about 1.7 times as thick changed the resistance by 7% in MoSi2, by 4% in Cu and by under 2% in seven other conductors. On 15 ordered grain boundaries in 11 conductors, 25 Å of each crystal in the slab changed the resistance by at most 0.5%. As a second code, SIESTA with TBtrans repeated 21 of our smaller general boundaries and faults in PBEsol, on the same structures and by the same formula. Of those, 9 had guests, and all were drawn at random. Our DFT code's whole resistance differed from SIESTA's by a median 0.9%, and by at most 19%.", "lab_check": "We found no usable measurement of what a known amount of an impurity adds to a boundary's resistance. On elemental metals' clean boundaries this method missed its lab check, as in earlier studies, since real polycrystals resisted up to several times as much. These energies haven't been compared with measurements.", "geometry": {"chosen": "At random, from the boundaries with unlike planes on the two sides that fit a small periodic cell, are turned by over 15° and lie over 10° from a symmetric one. It stands for a general boundary, but isn't a draw from a real film's.", "lower grain": {"plane": "(10 -6 -4 1)", "along_x": "[0 -1 1 -2]"}, "upper grain": {"plane": "(8 -6 -2 -9)", "along_x": "[-2 -5 7 0]"}, "disorientation_deg": 70, "that_smallest_equivalent_rotation's_axis_from_the_boundary's_normal_deg": 36, "largest_strain_of_either_grain_in_the_plane_percent": 0.14, "r²SCAN_lattice_constants_A": [2.704, 2.704, 4.262]}, "guests_per_nm2": 0.99, "segregation_energy_eV": {"r²SCAN": -2.6, "PBEsol": -2.66, "RPBE": -2.46}, "resistance": {"r²SCAN": {"specific_resistance_fOhm_m2": 0.78, "conductance_per_fOhm_m2": 0.7075, "perfect_crystal's_ballistic_conductance_per_fOhm_m2": {"lower grain": 1.48, "upper grain": 1.69}, "percent_of_channels_reflected": {"lower grain": 52.3, "upper grain": 58.0}, "percent_that_must_reflect_for_want_of_a_channel_at_the_same_wavevector_of_this_cell": {"lower grain": 0.0, "upper grain": 12.0}, "change_in_the_resistance_on_every_other_k_point_percent": 0.6}, "PBEsol": {"specific_resistance_fOhm_m2": 0.781, "conductance_per_fOhm_m2": 0.7056, "perfect_crystal's_ballistic_conductance_per_fOhm_m2": {"lower grain": 1.48, "upper grain": 1.68}, "percent_of_channels_reflected": {"lower grain": 52.2, "upper grain": 58.0}, "percent_that_must_reflect_for_want_of_a_channel_at_the_same_wavevector_of_this_cell": {"lower grain": 0.0, "upper grain": 13.0}, "change_in_the_resistance_on_every_other_k_point_percent": 0.4}, "LAK": {"specific_resistance_fOhm_m2": 0.789, "conductance_per_fOhm_m2": 0.7033, "perfect_crystal's_ballistic_conductance_per_fOhm_m2": {"lower grain": 1.48, "upper grain": 1.69}, "percent_of_channels_reflected": {"lower grain": 52.6, "upper grain": 58.3}, "percent_that_must_reflect_for_want_of_a_channel_at_the_same_wavevector_of_this_cell": {"lower grain": 0.0, "upper grain": 12.0}, "change_in_the_resistance_on_every_other_k_point_percent": 0.5}}, "its_range_across_methods_as_percent_of_their_mean": 1.2, "resistivity_that_one_such_boundary_across_a_line_every_10_nm_would_add_uOhm_cm": {"r²SCAN": 7.8, "PBEsol": 7.81, "LAK": 7.89}, "the_clean_boundary": {"r²SCAN_energy_J_m2": 2.21, "specific_resistance_fOhm_m2": {"r²SCAN": 0.76, "PBEsol": 0.763, "LAK": 0.765}}, "added_resistance": {"fOhm_m2": {"r²SCAN": 0.02, "PBEsol": 0.018, "LAK": 0.024}, "as_percent_of_the_clean": {"r²SCAN": 2.7, "PBEsol": 2.4, "LAK": 3.1}, "agreement": "Every method has the resistance rise.", "fOhm_m2_on_every_other_k_point": {"r²SCAN": 0.022, "PBEsol": 0.021, "LAK": 0.025}}, "the_boundary": {"about": "In r²SCAN, against the perfect crystal with as many atoms. An atom is disturbed if its dozen or so nearest neighbours lie, as a root mean square, over 0.26 Å from their places on either side. Those counts, the distances and the holes are of the host's atoms alone. A guest's neighbours reach to 1.25 times its shortest bond to another element, allowing for the atoms' sizes.", "guests": [{"height_over_the_boundary's_plane_A": 1.2, "neighbours_A": [["Ru", 1.98], ["Ru", 1.98], ["Ru", 2.0], ["Ru", 2.06]], "Voronoi_volume_A3": 12.3, "Bader_charge_e": -0.99}], "the_guest_in_the_bulk": {"sort": "an added atom", "neighbours_A": [["Ru", 1.88], ["Ru", 1.91], ["Ru", 1.91], ["Ru", 1.91]], "Voronoi_volume_A3": 9.9, "Bader_charge_e": -0.98}, "farthest_that_a_host_atom_moved_A": 1.06, "with_the_guests": {"repeat's_area_A2": 100.7, "excess_volume_A3_per_A2": 0.36, "disturbed_atoms_per_nm2": 38.7, "thickness_of_their_layer_A": 7.5, "change_in_pairs_within_3.24_A_per_nm2": {"Ru–Ru": -17.9}, "shortest_distances_A": {"Ru–Ru": {"here": 2.38, "in_the_bulk": 2.64}}, "roomiest_hole's_distance_to_its_atoms_A": {"here": 2.2, "in_the_bulk": 1.89}}, "clean": {"repeat's_area_A2": 100.7, "excess_volume_A3_per_A2": 0.29, "disturbed_atoms_per_nm2": 38.7, "thickness_of_their_layer_A": 6.9, "change_in_pairs_within_3.24_A_per_nm2": {"Ru–Ru": -16.9}, "shortest_distances_A": {"Ru–Ru": {"here": 2.39, "in_the_bulk": 2.64}}, "roomiest_hole's_distance_to_its_atoms_A": {"here": 2.11, "in_the_bulk": 1.89}}}, "structure": {"repeat_in_the_plane_A": [[9.7382, 0.0, 0.0], [4.1066, 10.3436, 0.0]], "lower_crystal": {"fills_the_heights_below_A": -0.134, "vectors_A": [[-9.7382, 0.0, 0.0], [-4.1066, -10.3436, 0.0], [-3.7427, -2.0334, 0.2681]], "atoms_A": [["Ru", 5.054, 1.687, -1.586], ["Ru", 3.558, 0.169, -0.022]]}, "atoms_between_A": [["Ru", 3.564, 0.163, -0.02], ["Ru", 10.281, 10.181, 0.02], ["Ru", 3.913, 8.487, 0.297], ["Ru", 6.546, 8.136, 0.308], ["Ru", 9.913, 6.443, 0.53], ["Ru", 2.803, 6.113, 0.57], ["Ru", 6.175, 4.419, 0.781], ["Ru", 8.796, 4.072, 0.803], ["Ru", 2.443, 2.371, 1.019], ["Ru", 5.063, 2.038, 1.08], ["Ru", 8.419, 0.348, 1.299], ["Ru", 1.32, 0.004, 1.363], ["Ru", 8.791, 8.66, 1.594], ["Ru", 11.401, 8.319, 1.656], ["Ru", 5.036, 6.631, 1.894], ["Ru", 7.663, 6.287, 1.92], ["Ru", 11.057, 4.593, 2.093], ["Ru", 3.929, 4.251, 2.138], ["Ru", 9.93, 2.209, 2.374], ["Ru", 7.303, 2.542, 2.394], ["Ru", 3.552, 0.512, 2.669], ["Ru", 6.164, 0.172, 2.719], ["Ru", 3.913, 8.843, 2.938], ["Ru", 6.524, 8.49, 2.998], ["Ru", 9.931, 6.819, 3.229], ["Ru", 2.791, 6.487, 3.274], ["Ru", 8.819, 4.416, 3.431], ["Ru", 6.176, 4.77, 3.495], ["Ru", 2.435, 2.709, 3.698], ["Ru", 5.054, 2.396, 3.752], ["Ru", 8.422, 0.705, 3.919], ["Ru", 1.341, 0.333, 4.037], ["Ru", 8.833, 9.008, 4.327], ["Ru", 11.42, 8.689, 4.409], ["Ru", 7.638, 6.647, 4.567], ["Ru", 5.022, 7.001, 4.603], ["Ru", 11.029, 4.885, 4.763], ["Ru", 3.923, 4.591, 4.771], ["Ru", 9.953, 2.537, 4.975], ["Ru", 7.292, 2.92, 5.057], ["Ru", 3.574, 0.827, 5.354], ["Ru", 6.197, 0.566, 5.418], ["Ru", 6.634, 8.805, 5.731], ["Ru", 9.857, 7.132, 5.907], ["Ru", 8.787, 4.82, 5.98], ["Ru", 12.361, 6.791, 5.989], ["Ru", 6.175, 5.262, 6.245], ["Ru", 5.046, 2.855, 6.304], ["Ru", 8.691, 0.421, 6.411], ["Ru", 2.38, 2.985, 6.424], ["Ru", 1.403, 0.499, 6.693], ["Ru", 4.29, 8.55, 6.761], ["Ru", 8.719, 9.421, 6.991], ["Ru", 11.419, 8.869, 7.158], ["Ru", 3.736, 5.02, 7.209], ["Ru", 9.618, 2.608, 7.423], ["Ru", 10.83, 5.053, 7.463], ["Ru", 7.778, 7.016, 7.694], ["Ru", 7.081, 2.081, 7.718], ["Ru", 8.036, 4.455, 8.204], ["Ru", 4.264, 1.646, 8.284], ["O", 10.065, 9.475, 8.464], ["Ru", 6.329, 9.063, 8.471], ["Ru", 5.213, 6.69, 8.487], ["Ru", 5.556, 4.041, 8.62], ["Ru", 1.731, 1.436, 8.895], ["Ru", 12.248, 6.399, 9.047], ["Ru", 2.834, 3.714, 9.118], ["Ru", 3.666, 8.742, 9.282], ["Ru", 8.869, 1.02, 9.284], ["Ru", 9.6, 6.018, 9.564], ["Ru", 10.019, 3.401, 9.75], ["Ru", 6.214, 0.666, 9.812], ["Ru", 10.758, 8.361, 9.952], ["Ru", 6.969, 5.641, 10.142], ["Ru", 7.372, 2.948, 10.215], ["Ru", 8.107, 7.993, 10.376], ["Ru", 3.607, 0.261, 10.407], ["Ru", 4.375, 5.284, 10.62], ["Ru", 4.732, 2.595, 10.705], ["Ru", 5.132, 10.247, 10.867], ["Ru", 5.496, 7.67, 10.914], ["Ru", 11.521, 4.921, 11.19], ["Ru", 2.146, 2.284, 11.321], ["Ru", 12.25, 9.879, 11.463], ["Ru", 2.891, 7.3, 11.483], ["Ru", 8.876, 4.552, 11.734], ["Ru", 9.25, 1.886, 11.783], ["Ru", 9.582, 9.514, 11.992], ["Ru", 10.001, 6.927, 12.01], ["Ru", 6.255, 4.165, 12.267], ["Ru", 6.622, 1.524, 12.317], ["Ru", 6.983, 9.149, 12.516], ["Ru", 7.378, 6.567, 12.544], ["Ru", 3.644, 3.804, 12.805], ["Ru", 4.012, 1.17, 12.858], ["Ru", 4.368, 8.787, 13.063], ["Ru", 4.762, 6.18, 13.091], ["Ru", 10.736, 3.435, 13.349], ["Ru", 1.38, 0.806, 13.384], ["Ru", 11.492, 8.423, 13.596], ["Ru", 11.869, 5.808, 13.643], ["Ru", 8.12, 3.059, 13.868], ["Ru", 8.507, 0.436, 13.918], ["Ru", 8.872, 8.049, 14.132], ["Ru", 9.244, 5.437, 14.186], ["Ru", 5.504, 2.692, 14.407], ["Ru", 5.878, 0.07, 14.454], ["Ru", 6.251, 7.685, 14.668], ["Ru", 6.624, 5.075, 14.709], ["Ru", 2.882, 2.326, 14.943], ["Ru", 7.365, 10.043, 14.985], ["Ru", 3.632, 7.315, 15.201], ["Ru", 4.007, 4.704, 15.248], ["Ru", 9.999, 1.955, 15.48], ["Ru", 4.744, 9.683, 15.525], ["Ru", 10.742, 6.948, 15.742], ["Ru", 11.12, 4.337, 15.787], ["Ru", 7.378, 1.587, 16.019], ["Ru", 11.863, 9.312, 16.06]], "upper_crystal": {"fills_the_heights_above_A": 16.168, "vectors_A": [[-9.7382, 0.0, 0.0], [-4.1066, -10.3436, 0.0], [0.7426, 4.988, 0.2679]], "atoms_A": [["Ru", 8.12, 6.576, 16.279], ["Ru", 8.497, 3.96, 16.324]]}}, "run_times": ["relaxations of the guest in the boundary's holes, on the learned potential PET-MAD (238 atoms): 637 s on 32 vCPUs (AMD EPYC).", "r²SCAN relaxation of the boundary with its guest, in our DFT code (238 atoms): 21 s on one H200.", "r²SCAN single points of the grains' perfect crystals, in our DFT code, 2 runs (2 atoms): 10 to 12 s each on one H200.", "r²SCAN relaxation of the clean boundary, in our DFT code (236 atoms): 16 s on one H200.", "relaxations of the guest in the perfect crystal's holes, on the learned potential PET-MAD (145 atoms): 95 s on 16 vCPUs (Intel Xeon).", "r²SCAN relaxation of the guest in the perfect crystal, in our DFT code, 3 runs (144 to 145 atoms): 184 to 344 s each on 16 vCPUs (AMD EPYC).", "r²SCAN single point of the perfect supercell, in our DFT code (144 atoms): 56 s on 16 vCPUs (AMD EPYC).", "r²SCAN single point of the guest in the perfect crystal, in our DFT code (145 atoms): 90 s on one H200.", "r²SCAN single point of the perfect supercell, in our DFT code (144 atoms): 72 s on one H200.", "PBEsol relaxation of the bulk, in our DFT code (2 atoms): 8 s on 16 vCPUs (AMD EPYC).", "PBEsol single point of the guest in the perfect crystal, in our DFT code (145 atoms): 56 s on one H200.", "PBEsol single point of the perfect supercell, in our DFT code (144 atoms): 40 s on one H200.", "RPBE relaxation of the bulk, in our DFT code (2 atoms): 9 s on 16 vCPUs (AMD EPYC).", "RPBE single point of the guest in the perfect crystal, in our DFT code (145 atoms): 57 s on one H200.", "RPBE single point of the perfect supercell, in our DFT code (144 atoms): 44 s on one H200.", "r²SCAN single point of the bicrystal with its guests, in our DFT code (238 atoms): 99 s on one H100.", "PBEsol single point of the bicrystal with its guests, in our DFT code (238 atoms): 52 s on one H200.", "PBEsol single points of the grains' perfect crystals, in our DFT code (2 atoms): 13 s on one H200.", "RPBE single point of the bicrystal with its guests, in our DFT code (238 atoms): 49 s on one H200.", "RPBE single points of the grains' perfect crystals, in our DFT code (2 atoms): 9 s on one H200.", "r²SCAN single point of the bicrystal, in our DFT code (236 atoms): 90 s on one H200.", "PBEsol single point of the bicrystal, in our DFT code (236 atoms): 50 s on one H200.", "RPBE single point of the bicrystal, in our DFT code (236 atoms): 46 s on one H200.", "r²SCAN transmission in our DFT code, 2 runs (343 to 344 atoms): 297 to 304 s each on one H200.", "PBEsol transmission in our DFT code, 2 runs (343 to 344 atoms): 279 to 306 s each on one H200.", "LAK transmission in our DFT code, 2 runs (343 to 344 atoms): 324 to 335 s each on one H200.", "r²SCAN relaxation of the boundary with its guests taken out again, in our DFT code (236 atoms): 32 s on one H200."]}